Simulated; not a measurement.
{"formula": "C10H16N2O7", "space_group": "P1", "property": "point defect", "of": {"defect": "O vacancy", "site": ["O", "1a", 0.1214, 0.3598, 0.2119]}, "method": {"name": "r²SCAN+rVV10 supercell at one k-point, searched from several starting structures in PBEsol, corrected for its size, and set against HSE06's band edges", "program": "VASP 6.6.1, with our DFT code for the band edges and the permittivity, and pydefect 0.10.1 for the correction", "known_error": "Seven anion vacancies' levels were 0.6 eV from measured ones on average; formation energies were 0.5 eV off for Schottky and Frenkel pairs, nearly all in halides, and a like calculation of neutral oxygen vacancies was 0.8 eV off."}, "notes": ["Only the nearest neighbours are listed, so longer bonds may be left out.", "The remaining notes are on the crystal's structure and ground state.", "The gap in r²SCAN+rVV10 is typically 20 to 30% too narrow, by our tests."], "caution": "Some of these results are doubtful; see the notes after them.", "values": {"stable_charges": null, "transition_levels": null, "formation_energy_with_fermi_level_at_valence_band_top_eV": null, "formation_energy_with_fermi_level_in_mid_gap_eV": null}, "structure": {"cell": {"a": 7.121, "b": 9.781, "c": 10.53, "alpha": 117.76, "beta": 105.8, "gamma": 91.56}, "sites": [["C", "1a", 0, 0, 0], ["C", "1a", 0.0159, 0.8305, 0.9288], ["C", "1a", 0.0581, 0.7562, 0.0138], ["C", "1a", 0.0772, 0.5965, 0.9465], ["C", "1a", 0.0929, 0.0966, 0.6962], ["C", "1a", 0.1094, 0.0901, 0.5514], ["C", "1a", 0.2425, 0.3869, 0.3427], ["C", "1a", 0.3213, 0.0815, 0.5442], ["C", "1a", 0.4543, 0.375, 0.3407], ["C", "1a", 0.5173, 0.7413, 0.8248], ["C", "1a", 0.5323, 0.5092, 0.3223], ["C", "1a", 0.5361, 0.8186, 0.9799], ["C", "1a", 0.5779, 0.5099, 0.838], ["C", "1a", 0.5749, 0.741, 0.0622], ["C", "1a", 0.5966, 0.5819, 0.9882], ["C", "1a", 0.5931, 0.8211, 0.2261], ["C", "1a", 0.7423, 0.502, 0.3132], ["C", "1a", 0.879, 0.0999, 0.6952], ["C", "1a", 0.9891, 0.7441, 0.7718], ["C", "1a", 1.0081, 0.5901, 0.7091], ["H", "1a", 0.0155, -0.019, 0.4539], ["H", "1a", 0.0652, 0.404, 0.7414], ["H", "1a", 0.0209, 0.0503, 0.1205], ["H", "1a", 0.0459, 0.6808, 0.3565], ["H", "1a", 0.0776, 0.8169, 0.134], ["H", "1a", 0.1199, 0.4035, 0.9687], ["H", "1a", 0.127, 0.5789, 0.136], ["H", "1a", 0.1332, 0.2622, 0.5088], ["H", "1a", 0.1104, 0.0678, 0.9865], ["H", "1a", 0.1321, -0.0119, 0.6944], ["H", "1a", 0.2542, 0.7736, 0.3999], ["H", "1a", 0.3481, 0.208, 0.8574], ["H", "1a", 0.4352, 0.4955, 0.2146], ["H", "1a", 0.4512, 0.2646, 0.2403], ["H", "1a", 0.4717, 0.7511, 0.6291], ["H", "1a", 0.4826, 0.9278, 0.7897], ["H", "1a", 0.4656, 0.7736, 0.2419], ["H", "1a", 0.5291, 0.529, 0.6467], ["H", "1a", 0.5196, 0.9407, 0.0323], ["H", "1a", 0.5315, 0.2951, 0.4818], ["H", "1a", 0.5947, 0.3893, 0.7734], ["H", "1a", 0.6002, 0.9476, 0.2741], ["H", "1a", 0.6048, 0.984, 0.5823], ["H", "1a", 0.6304, 0.5171, 0.0489], ["H", "1a", 0.631, 0.2381, 0.0248], ["H", "1a", 0.666, 0.7144, 0.4807], ["H", "1a", 0.6528, 0.1822, 0.8651], ["H", "1a", 0.7247, 0.7992, 0.2912], ["H", "1a", 0.8552, 0.0167, 0.9452], ["H", "1a", 0.9533, 0.7968, 0.6999], ["H", "1a", 0.9789, 0.372, 0.2165], ["H", "1a", 0.9918, 0.5168, 0.5908], ["O", "1a", 0.0448, 0.2229, 0.5457], ["O", "1a", 0.1214, 0.3598, 0.2119], ["O", "1a", 0.1302, 0.722, 0.3175], ["O", "1a", 0.1968, 0.4202, 0.4559], ["O", "1a", 0.2141, 0.2314, 0.8262], ["O", "1a", 0.3911, 0.1662, 0.5035], ["O", "1a", 0.4067, 0.9844, 0.5772], ["O", "1a", 0.5313, 0.6558, 0.4442], ["O", "1a", 0.5659, 0.1646, 0.9163], ["O", "1a", 0.5796, 0.3855, 0.4749], ["O", "1a", 0.7561, 0.972, 0.5874], ["O", "1a", 0.7681, 0.3782, 0.2075], ["O", "1a", 0.8315, 0.214, 0.7888], ["O", "1a", 0.8702, 0.621, 0.4085], ["N", "1a", 0.0517, 0.5199, 0.7955], ["N", "1a", 0.1205, 0.5208, 0.0244], ["N", "1a", 0.4796, 0.8103, 0.7398], ["N", "1a", 0.5388, 0.5887, 0.7597]], "relaxed_in": "r²SCAN+rVV10", "starting_structure": "a measured one from the Crystallography Open Database"}, "ground_state": {"method": "r²SCAN+rVV10", "program": "our DFT code", "energy_above_hull_meV_per_atom": 149, "magnetic_order": "none"}, "notes_on_the_results": {"notes": ["Charges from +2 to −2 were calculated, in a supercell of 140 atoms whose images lie 10.5 Å apart. There, at one mean-value k-point, away from Γ, VASP relaxed ten defect structures with PBEsol, and then, with r²SCAN+rVV10, the best at each charge that the defect held. A relaxation stops, often at its first step in the second functional, once it is predicted to gain under 4 meV more in the first or 8 meV in the second, and that gain is counted. One that runs out of steps may have up to 50 meV left. The size correction (after Kumagai and Oba) uses a static permittivity of 3.9 to 4.3 by axis. Of two sites it is on the one that is lowest at a charge of 0, by 1.44 eV in PBEsol. Its other charges were started only there, and on another site its levels may differ. Of the 14 sites that O has, only three were calculated.", "The band edges are HSE06's, by our DFT code, 4.1 eV apart. Aligned by the mean electrostatic potential, HSE06's valence-band top lies 0.41 eV below r²SCAN+rVV10's, and its conduction-band bottom 0.41 eV above r²SCAN+rVV10's, whose gap is 3.33 eV with the supercell's settings. Unless it is said below, a deep level stays put while those edges move, so its depth changes by that edge's shift.", "The defect's levels aren't settled, since at a charge of +2 a run didn't finish or didn't settle.", "The study goes on without counting those runs of the defect, so none of the numbers below is settled. That leaves no calculated state at a charge of +2, though one there may be stable. It may lie far lower, so any formation energy below may be far too high, and any charge beyond those that were calculated is a guess. The states that are counted give no level in the gap.", "At a charge of 0, one H atom nearby moves 1.0 Å, into the empty site, and then has 1 C at 1.11 Å.", "Formation energy, not settled: 0.77 eV with the Fermi level in mid-gap (0.77 eV at the valence-band top and 0.77 eV at the conduction-band bottom), with a chemical potential, counted from the element at 0 K, of −2.55 eV for O, in equilibrium with elemental C, solid H₂O from the Materials Project, solid (NH₄)₂CO₃·H₂O from OQMD and solid NH₃·H₂O. By these energies the crystal can't form from H₂, N₂ and O₂ at 1000 K and 1 bar (−0.71 eV for H, −1.03 eV for N and −1.10 eV for O), so, of the growths that its competing phases allow, the one that needs the least of those gases is taken, whether or not it is the best. Under the conditions that favour it least, it costs 0.16 eV more. These energies put the crystal 149 meV per atom above its competing phases of other formulas, so it is taken as level with them, which narrows the chemical potentials' range or fixes them.", "At a charge of +2 at least one starting structure didn't settle, or rearranged the whole cell, and is left out. It didn't settle on every site, so a lower one may have been missed."]}, "run_times": {"this_property": ["Our DFT code, r²SCAN single point, 2 runs (70 atoms): 18 s (24 k-points) and 50 s (80 k-points) on 16 vCPUs (AMD EPYC).", "Our DFT code, r²SCAN single point with band energies, 2 runs (70 atoms, 24 k-points): 24 s (bands at 15 k-points) and 52 s (bands at 76 k-points) on 16 vCPUs (AMD EPYC).", "Our DFT code, HSE06 single point with band energies (70 atoms, 12 k-points, bands at 2 k-points): 5.4 min on 32 vCPUs (Intel Xeon).", "Our DFT code, r²SCAN single point with band energies (70 atoms, 36 k-points, bands at 4 k-points): 46 s on 16 vCPUs (Intel Xeon).", "Our DFT code, r²SCAN DFPT Γ-point phonons, permittivity and Born charges with their ground state (70 atoms, 24 k-points, further k-points of its own for the field's response): 13 min on 16 vCPUs (Intel Xeon).", "pydefect, finite-size charge corrections, 8 runs: 1 to 4 s each on 4 vCPUs, summing to 19 s.", "Its runs, timed or not, include those on the perfect crystal, and any on an element, but not those behind its hull of competing phases."]}}